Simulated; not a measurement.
{"material": "amorphous SiO₂/largely crystalline HfO₂ with an oxide layer of 75% Zr and 25% Y", "family": "dipole layers between amorphous silica and largely crystalline hafnia", "design": {"dopant": "Y", "codopant": "Zr", "share": 75}, "added_cations_1e14_per_cm2": {"Y": 1.81, "Zr": 5.44}, "method": "Learned potentials made this structure. NEP89 quenched the two films, and PET-MAD relaxed them, and then, with every mass set to 25 u, melted the middle of the stack at 5000 K, held it at 3200 K for 4.5 ps, cooled it to 1400 K in 9 ps and then to 100 K, and relaxed it. r²SCAN at 500 eV (PAW, Γ point, dipole correction) then relaxed it for up to 12 steps, towards 0.12 eV/Å. Atoms tagged 0 stayed where the potentials put them, and those tagged 2 moved as one body. The undoped stacks' and crystalline oxides' values were calculated beforehand in the DFT code, with the same PAW files. A threshold shift is the vacuum step of a blank, which is the same stack with a layer of HfO₂, less this stack's.", "check_against_measurements": "This method missed its check: for six elements, differences between mean shifts were 0.32 V off, where 0.25 was allowed and predicting no change gives 0.44. That supports a large change's direction, and not its size. The other quantities are unchecked. Measured with Y alone, in other stacks: −0.14 V for 0.1 nm of its oxide, and −0.22 V for 0.7 nm (Zheng et al., IEEE Transactions on Electron Devices, 2022). No measured shift was compared for Zr.", "limits": "There is no silicon channel, gate metal or fixed charge, and the layer was put at the interface by hand. The potentials have no explicit long-range electrostatics. PET-MAD's energies favour large dipoles more than r²SCAN's do, so it probably exaggerates differences between layers. The slab's free faces can set its gap. The melt's height is fixed by an assumed volume for each oxide, which the added thickness mostly repeats.", "note": "This is one small glass. Its step scatters from glass to glass by 0.6 to 1.2 V, depending on the layer, so only the mean of many is a prediction. A state's shares are as the DFT code divides it among the atoms, and another division would give other shares.", "zero_of_the_shifts": "The blank only adds HfO₂ to HfO₂, which should shift nothing, yet its vacuum step lies 0.26 ± 0.05 V from that of the stack with no layer, for an unknown cause. So the zero of these shifts is unsure by about that much, and those from the blank were mostly more negative than the measured ones. This layer's mean shift is negative from the blank and positive from the stack with no layer, so the calculation doesn't show which way it moves a threshold.", "threshold_shift_of_all_cells_V": {"mean": -0.12, "standard_error": 0.061, "cells": 127, "mean_from_the_stack_with_no_layer": 0.141}, "r2SCAN": {"vacuum_step_hafnia_less_silica_eV": -1.545, "slab_gap_eV": 4.132, "highest_filled_state_shares": {"O": 0.95, "Si": 0.02, "Hf": 0.02, "Zr": 0.01, "Y": 0.01}, "lowest_empty_state_shares": {"O": 0.29, "Si": 0.01, "Hf": 0.03, "Zr": 0.67, "Y": 0.0}, "threshold_shift_V": 0.255, "largest_force_left_eV_per_angstrom": 0.058, "dopants": {"Y": {"effective_coordination_number": 5.66, "oxygen_bond_angstrom": 2.259, "share_of_its_oxygens_on_Si": 0.23, "share_of_its_oxygens_on_Hf": 0.85}, "Zr": {"effective_coordination_number": 5.01, "oxygen_bond_angstrom": 2.057, "share_of_its_oxygens_on_Si": 0.45, "share_of_its_oxygens_on_Hf": 0.41}}, "Si_O_Si_bridges": 40, "oxygens_on_one_Si": 16, "O_O_bonds": 0}, "structure_from_the_learned_potentials": {"cell_angstrom": [10.5, 10.5, 29.0], "elements": "O Si O Si O O O Si Si Si Si O O O O O O O Si O O O O O O O O Si Si O O O Si Si Si Si O O O O O Si O Si Si O O Si O O O Si Si Si O O Si O O O O O O O O O O Si Si O O Si O O O Hf Hf O O O O Hf Hf O O Hf O O O Hf Hf O Hf O O O O O O Hf Hf Hf O Hf Hf O O O O O O O O O Hf Hf Hf O O O O Hf Hf O O O Hf O O Hf O Hf Hf O Hf O O O O Hf O O O O O Zr O O Zr Zr O O O O Zr O O Zr Zr O Y O O Y O O O", "tags": "00011100100010000111001100100010110000110000111000011111110011111011111012211122112222122111112111222211121111111112222122222211112121212212222211111111111111111111111", "positions_angstrom": [[5.39, 8.342, 5.656], [2.246, 3.444, 5.74], [2.34, 6.485, 7.724], [3.529, 9.141, 10.235], [9.843, 4.973, 11.374], [6.767, 5.883, 10.286], [1.194, 2.421, 5.022], [0.856, 8.887, 6.238], [6.431, 4.563, 9.439], [4.861, 2.137, 6.354], [2.404, 6.354, 6.095], [0.125, 1.775, 7.347], [10.03, 8.855, 9.78], [1.341, 10.381, 5.801], [5.27, 7.155, 7.972], [6.27, 3.005, 6.366], [5.158, 4.375, 8.215], [3.897, 3.411, 11.848], [1.759, 9.418, 12.645], [3.958, 6.951, 14.345], [3.773, 2.955, 5.447], [7.704, 4.504, 8.25], [7.536, 9.746, 15.894], [5.974, 9.743, 17.989], [3.962, 6.274, 5.726], [1.108, 8.76, 7.836], [2.542, 7.91, 9.915], [6.443, 4.4, 7.219], [5.823, 9.786, 6.27], [7.312, 9.922, 5.681], [8.416, 10.275, 10.685], [1.628, 7.661, 5.5], [4.944, 6.324, 13.196], [5.206, 2.54, 11.423], [0.986, 2.712, 8.327], [5.941, 8.342, 8.827], [6.418, 5.698, 6.227], [5.719, 9.681, 7.898], [3.05, 9.682, 11.685], [8.739, 9.707, 18.084], [4.353, 1.982, 7.906], [0.433, 1.247, 5.844], [5.031, 0.62, 5.796], [8.786, 10.09, 6.234], [9.622, 9.293, 11.327], [3.296, 10.244, 9.073], [5.065, 9.919, 15.425], [1.553, 7.498, 8.738], [9.752, 8.802, 5.97], [9.444, 0.815, 5.382], [1.853, 4.984, 5.405], [3.005, 4.72, 11.909], [0.414, 5.048, 10.116], [6.089, 9.149, 16.38], [0.352, 10.024, 12.062], [2.263, 4.742, 13.405], [9.029, 9.458, 16.482], [4.521, 1.436, 10.467], [0.121, 3.906, 8.975], [8.699, 10.322, 7.849], [7.532, 8.284, 9.113], [5.072, 8.608, 10.178], [6.282, 7.097, 12.797], [0.426, 6.491, 9.405], [2.018, 1.957, 9.371], [2.088, 3.343, 7.339], [1.881, 4.754, 10.777], [8.626, 9.5, 9.222], [3.542, 1.342, 9.157], [6.255, 3.37, 10.485], [9.533, 7.964, 16.24], [5.295, 6.881, 6.37], [3.859, 7.845, 19.213], [7.747, 0.614, 23.974], [7.419, 9.364, 22.16], [4.853, 6.004, 19.816], [7.403, 0.707, 18.576], [8.521, 5.205, 17.046], [10.188, 0.618, 23.923], [4.89, 9.37, 21.964], [2.983, 9.922, 17.311], [1.844, 4.162, 18.237], [1.057, 4.113, 22.449], [2.496, 4.112, 23.976], [4.938, 7.618, 23.922], [8.893, 5.864, 23.549], [5.667, 4.076, 20.334], [7.747, 4.113, 23.978], [2.17, 2.363, 22.161], [9.891, 2.447, 19.884], [1.949, 6.656, 14.254], [3.626, 0.382, 19.808], [7.271, 4.018, 18.026], [8.817, 7.594, 19.776], [2.497, 0.612, 23.975], [5.893, 5.491, 18.209], [9.939, 0.194, 15.963], [0.838, 0.76, 20.34], [7.419, 2.365, 22.162], [3.642, 5.863, 23.55], [3.642, 9.362, 23.549], [6.307, 4.115, 22.45], [1.612, 7.049, 16.12], [9.835, 5.969, 19.932], [9.889, 9.31, 19.855], [2.169, 9.364, 22.161], [0.541, 2.287, 18.257], [6.044, 7.632, 20.389], [8.668, 4.176, 19.656], [0.779, 4.085, 20.225], [8.724, 2.961, 14.719], [3.07, 5.484, 19.064], [8.758, 0.722, 20.058], [0.816, 7.606, 20.326], [4.756, 2.242, 19.86], [1.056, 0.614, 22.45], [8.893, 2.364, 23.551], [10.188, 4.119, 23.919], [10.142, 2.371, 21.965], [0.788, 9.532, 18.474], [7.748, 7.613, 23.975], [1.057, 7.614, 22.447], [8.892, 9.363, 23.55], [2.497, 7.612, 23.973], [10.141, 9.373, 21.963], [10.141, 5.872, 21.964], [4.983, 9.316, 19.799], [3.931, 2.043, 14.796], [10.455, 5.751, 14.347], [10.113, 6.064, 16.387], [2.169, 5.862, 22.161], [2.013, 0.726, 18.557], [6.307, 7.614, 22.449], [6.143, 0.605, 20.292], [6.306, 0.613, 22.449], [6.065, 2.278, 18.354], [7.42, 5.863, 22.163], [10.188, 7.619, 23.92], [3.16, 4.524, 16.474], [3.642, 2.363, 23.551], [4.892, 2.369, 21.967], [4.937, 4.118, 23.922], [4.938, 0.615, 23.921], [4.891, 5.872, 21.965], [9.002, 8.007, 12.082], [6.76, 3.41, 14.214], [0.482, 5.954, 18.256], [6.384, 3.823, 16.118], [9.926, 4.106, 13.398], [2.454, 3.238, 15.1], [5.944, 7.584, 16.368], [7.934, 4.772, 13.119], [8.549, 2.209, 17.692], [2.105, 9.994, 14.092], [10.179, 2.153, 16.178], [1.486, 7.828, 12.805], [1.845, 1.64, 16.328], [7.874, 6.387, 11.853], [3.284, 0.22, 15.487], [0.635, 2.7, 14.159], [5.072, 5.664, 16.166], [6.038, 2.199, 12.754], [3.986, 6.013, 11.902], [1.982, 7.742, 18.253], [3.094, 2.645, 18.804], [5.362, 4.934, 13.964], [0.637, 4.095, 16.435]]}, "structure_after_r2SCAN": {"cell_angstrom": [10.5, 10.5, 29.0], "elements": "O Si O Si O O O Si Si Si Si O O O O O O O Si O O O O O O O O Si Si O O O Si Si Si Si O O O O O Si O Si Si O O Si O O O Si Si Si O O Si O O O O O O O O O O Si Si O O Si O O O Hf Hf O O O O Hf Hf O O Hf O O O Hf Hf O Hf O O O O O O Hf Hf Hf O Hf Hf O O O O O O O O O Hf Hf Hf O O O O Hf Hf O O O Hf O O Hf O Hf Hf O Hf O O O O Hf O O O O O Zr O O Zr Zr O O O O Zr O O Zr Zr O Y O O Y O O O", "tags": "00011100100010000111001100100010110000110000111000011111110011111011111012211122112222122111112111222211121111111112222122222211112121212212222211111111111111111111111", "positions_angstrom": [[5.39, 8.342, 5.656], [2.246, 3.444, 5.74], [2.34, 6.485, 7.724], [3.511, 9.171, 10.216], [9.772, 5.06, 11.3], [6.681, 5.933, 10.256], [1.194, 2.421, 5.022], [0.856, 8.887, 6.238], [6.425, 4.583, 9.434], [4.861, 2.137, 6.354], [2.404, 6.354, 6.095], [0.125, 1.775, 7.347], [10.007, 8.908, 9.823], [1.341, 10.381, 5.801], [5.27, 7.155, 7.972], [6.27, 3.005, 6.366], [5.158, 4.375, 8.215], [3.899, 3.605, 11.744], [1.701, 9.585, 12.582], [3.842, 7.208, 14.226], [3.773, 2.955, 5.447], [7.704, 4.504, 8.25], [7.39, 9.964, 15.814], [5.818, 10.09, 17.926], [3.962, 6.274, 5.726], [1.108, 8.76, 7.836], [2.524, 7.934, 9.916], [6.443, 4.4, 7.219], [5.823, 9.786, 6.27], [7.312, 9.922, 5.681], [8.385, 10.387, 10.643], [1.628, 7.661, 5.5], [4.843, 6.572, 13.101], [5.169, 2.648, 11.411], [0.986, 2.712, 8.327], [5.941, 8.342, 8.827], [6.418, 5.698, 6.227], [5.719, 9.681, 7.898], [3.014, 9.772, 11.639], [8.558, 10.055, 18.031], [4.353, 1.982, 7.906], [0.433, 1.247, 5.844], [5.031, 0.62, 5.796], [8.786, 10.09, 6.234], [9.584, 9.438, 11.338], [3.308, 10.272, 9.052], [4.916, 10.252, 15.391], [1.553, 7.498, 8.738], [9.752, 8.802, 5.97], [9.444, 0.815, 5.382], [1.853, 4.984, 5.405], [2.972, 4.885, 11.854], [0.367, 5.093, 10.072], [5.926, 9.455, 16.341], [0.306, 10.238, 12.016], [2.24, 4.944, 13.349], [8.876, 9.764, 16.442], [4.48, 1.511, 10.494], [0.121, 3.906, 8.975], [8.699, 10.322, 7.849], [7.525, 8.305, 9.169], [5.05, 8.628, 10.164], [6.179, 7.352, 12.694], [0.374, 6.525, 9.339], [2.008, 1.968, 9.378], [2.088, 3.343, 7.339], [1.832, 4.855, 10.742], [8.614, 9.539, 9.235], [3.537, 1.371, 9.165], [6.289, 3.378, 10.469], [9.436, 8.279, 16.237], [5.295, 6.881, 6.37], [3.678, 8.202, 19.13], [7.525, 0.983, 23.916], [7.197, 9.733, 22.102], [4.676, 6.367, 19.744], [7.221, 1.062, 18.534], [8.347, 5.511, 16.884], [9.966, 0.988, 23.865], [4.668, 9.739, 21.906], [2.809, 10.218, 17.275], [1.668, 4.518, 18.19], [0.834, 4.483, 22.391], [2.274, 4.481, 23.918], [4.715, 7.987, 23.864], [8.671, 6.233, 23.491], [5.465, 4.442, 20.291], [7.525, 4.483, 23.92], [1.948, 2.733, 22.103], [9.712, 2.798, 19.828], [1.837, 6.864, 14.175], [3.446, 0.743, 19.734], [7.114, 4.358, 17.944], [8.627, 7.944, 19.701], [2.275, 0.982, 23.917], [5.722, 5.807, 18.146], [9.775, 0.503, 15.913], [0.648, 1.136, 20.278], [7.197, 2.734, 22.104], [3.419, 6.232, 23.492], [3.42, 9.731, 23.491], [6.084, 4.484, 22.392], [1.495, 7.317, 16.018], [9.664, 6.333, 19.867], [9.699, 9.654, 19.796], [1.947, 9.733, 22.103], [0.358, 2.634, 18.2], [5.844, 7.997, 20.326], [8.504, 4.54, 19.558], [0.59, 4.449, 20.17], [8.581, 3.229, 14.681], [2.889, 5.858, 18.981], [8.567, 1.084, 20.012], [0.613, 7.962, 20.257], [4.569, 2.608, 19.807], [0.834, 0.983, 22.392], [8.671, 2.733, 23.493], [9.966, 4.488, 23.861], [9.92, 2.74, 21.907], [0.608, 9.886, 18.429], [7.526, 7.983, 23.917], [0.835, 7.983, 22.389], [8.67, 9.733, 23.492], [2.275, 7.981, 23.915], [9.919, 9.742, 21.906], [9.918, 6.242, 21.906], [4.788, 9.673, 19.727], [3.751, 2.311, 14.728], [10.352, 5.959, 14.249], [9.968, 6.356, 16.285], [1.947, 6.231, 22.103], [1.838, 1.068, 18.494], [6.084, 7.983, 22.391], [5.95, 0.961, 20.234], [6.084, 0.982, 22.391], [5.897, 2.641, 18.322], [7.197, 6.232, 22.105], [9.966, 7.988, 23.862], [3.017, 4.815, 16.418], [3.42, 2.732, 23.493], [4.67, 2.738, 21.909], [4.715, 4.487, 23.864], [4.716, 0.984, 23.863], [4.668, 6.241, 21.908], [8.947, 8.186, 12.132], [6.62, 3.662, 14.181], [0.291, 6.288, 18.17], [6.208, 4.105, 16.066], [9.788, 4.305, 13.317], [2.3, 3.516, 15.072], [5.711, 7.897, 16.354], [7.812, 5.016, 13.052], [8.375, 2.538, 17.629], [2.023, 10.153, 14.036], [10.007, 2.46, 16.147], [1.374, 8.002, 12.707], [1.696, 1.922, 16.308], [7.765, 6.606, 11.796], [3.119, 0.496, 15.438], [0.497, 2.953, 14.139], [4.903, 5.961, 16.098], [5.944, 2.356, 12.788], [3.915, 6.207, 11.807], [1.806, 8.094, 18.145], [2.904, 3.007, 18.769], [5.272, 5.206, 13.896], [0.503, 4.401, 16.376]]}, "run_times": ["melt and quench of 2 cells with the learned potential PET-MAD, 64 runs (167 atoms): 2,131 to 6,857 s each on 4 vCPUs (AMD EPYC, Intel Xeon).", "r²SCAN relaxation, 127 runs (167 atoms): 118 to 1,053 s each on 16 vCPUs (AMD EPYC, Intel Xeon).", "HSE06 single point, 4 runs (167 atoms): 379 to 1,100 s each on 16 vCPUs (AMD EPYC)."]}